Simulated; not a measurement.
{"formula": "Lu2Mn2O7", "space_group": "Fd-3m", "property": "infrared spectrum", "method": {"name": "r²SCAN+U (U = 1.7 eV on Mn), from the harmonic vibrations at Γ and the Born charges, with those charges from Berry phases, and with the electronic permittivity in HSE06", "program": "dft", "known_error": "In our tests of r²SCAN on 200 measured infrared and Raman lines of 41 crystals, half of the frequencies were within 1.6% and nine in ten within 7%, soft ones worst, but no intensity was compared with a measurement; none of those tests was on a magnet."}, "notes": ["In our tests HSE06's electronic permittivity was 5% below the measured one in MnO, and 7 to 25% below PBEsol+U's in four oxides.", "By symmetry, the optical modes are A1g + Eg + 4T2g, seen in Raman spectra alone; 7T1u, seen in infrared spectra alone; and 3A2u + 3Eu + 2T1g + 4T2u, seen in neither.", "Only a few kinds of bond are examined in naming a mode's motion, so it may also stretch others.", "The lines are at their harmonic, transverse frequencies. Stability away from Γ wasn't calculated. Intensities are areas, averaged over directions and for a mole of the formula as it's written. A relative one has the largest as 100, and is null where symmetry forbids the line. Only the main shares of the kinetic energy are given.", "The remaining notes are on the crystal's structure and ground state.", "In our tests on oxides, the gap in r²SCAN with a U missed measured ones by 0.5 eV on average, and was about as often too wide as too narrow.", "r²SCAN+U can choose the wrong magnetic order, or give one to a crystal that really has none."], "values": {"infrared_active_lines": 7, "strongest_line_cm-1": 447, "its_intensity_km_per_mol": 6396, "total_intensity_km_per_mol": 12135, "highest_polar_longitudinal_frequency_cm-1": 719, "lines": [{"frequency_cm-1": 48, "symmetry": "T2u", "relative_intensity": null, "raman_active": false, "kinetic_energy": "Lu 100%"}, {"frequency_cm-1": 94, "symmetry": "Eu", "relative_intensity": null, "raman_active": false, "kinetic_energy": "Lu 95%"}, {"frequency_cm-1": 122, "symmetry": "T1u", "relative_intensity": 10, "raman_active": false, "kinetic_energy": "Lu 56%, Mn 26%, O 17%"}, {"frequency_cm-1": 145, "symmetry": "T1u", "relative_intensity": 0, "raman_active": false, "kinetic_energy": "Lu 73%, Mn 16%"}, {"frequency_cm-1": 241, "symmetry": "T2u", "relative_intensity": null, "raman_active": false, "kinetic_energy": "Mn 82%, O 18%"}, {"frequency_cm-1": 255, "symmetry": "A2u", "relative_intensity": null, "raman_active": false, "kinetic_energy": "Lu 93%"}, {"frequency_cm-1": 272, "symmetry": "Eu", "relative_intensity": null, "raman_active": false, "kinetic_energy": "O 55%, Mn 41%"}, {"frequency_cm-1": 280, "symmetry": "T1g", "relative_intensity": null, "raman_active": false, "kinetic_energy": "O 100%"}, {"frequency_cm-1": 296, "symmetry": "T1u", "relative_intensity": 8, "raman_active": false, "kinetic_energy": "O 60%, Mn 39%"}, {"frequency_cm-1": 342, "symmetry": "T2g", "relative_intensity": null, "raman_active": true, "kinetic_energy": "O 100%"}, {"frequency_cm-1": 354, "symmetry": "T2u", "relative_intensity": null, "raman_active": false, "kinetic_energy": "O 85%"}, {"frequency_cm-1": 359, "symmetry": "T1u", "relative_intensity": 1, "raman_active": false, "kinetic_energy": "O 63%, Mn 36%"}, {"frequency_cm-1": 372, "symmetry": "A2u", "relative_intensity": null, "raman_active": false, "kinetic_energy": "Mn 67%, O 28%", "motion": "stretches Mn–O"}, {"frequency_cm-1": 390, "symmetry": "Eg", "relative_intensity": null, "raman_active": true, "kinetic_energy": "O 100%"}, {"frequency_cm-1": 447, "symmetry": "T1u", "relative_intensity": 100, "raman_active": false, "kinetic_energy": "O 64%, Mn 31%"}, {"frequency_cm-1": 466, "symmetry": "T2g", "relative_intensity": null, "raman_active": true, "kinetic_energy": "O 100%"}, {"frequency_cm-1": 496, "symmetry": "A2u", "relative_intensity": null, "raman_active": false, "kinetic_energy": "O 69%, Mn 31%"}, {"frequency_cm-1": 500, "symmetry": "T1u", "relative_intensity": 34, "raman_active": false, "kinetic_energy": "O 82%, Mn 17%", "motion": "stretches Mn–O"}, {"frequency_cm-1": 518, "symmetry": "A1g", "relative_intensity": null, "raman_active": true, "kinetic_energy": "O 100%"}, {"frequency_cm-1": 526, "symmetry": "Eu", "relative_intensity": null, "raman_active": false, "kinetic_energy": "Mn 55%, O 44%", "motion": "stretches Mn–O"}, {"frequency_cm-1": 572, "symmetry": "T1u", "relative_intensity": 36, "raman_active": false, "kinetic_energy": "O 84%, Mn 16%", "motion": "stretches Mn–O"}, {"frequency_cm-1": 597, "symmetry": "T1g", "relative_intensity": null, "raman_active": false, "kinetic_energy": "O 100%", "motion": "stretches Mn–O"}, {"frequency_cm-1": 606, "symmetry": "T2g", "relative_intensity": null, "raman_active": true, "kinetic_energy": "O 100%"}, {"frequency_cm-1": 634, "symmetry": "T2u", "relative_intensity": null, "raman_active": false, "kinetic_energy": "O 97%", "motion": "stretches Mn–O"}, {"frequency_cm-1": 728, "symmetry": "T2g", "relative_intensity": null, "raman_active": true, "kinetic_energy": "O 100%", "motion": "stretches Mn–O"}]}, "structure": {"origin_choice": 2, "cell": {"a": 9.811}, "sites": [["Lu", "16c", 0, 0, 0], ["Mn", "16d", 0.5, 0.5, 0.5], ["O", "8a", 0.125, 0.125, 0.125], ["O", "48f", 0.4195, 0.125, 0.125]], "relaxed_in": "r²SCAN+U (U = 1.7 eV on Mn)", "starting_structure": "a calculated one from the Materials Project"}, "ground_state": {"method": "r²SCAN+U", "program": "dft", "energy_above_hull_meV_per_atom": 0, "magnetic_order": "ferromagnetic"}, "notes_on_the_results": {"notes": ["The Born charges, as means over directions and each element's atoms, are 3.87 for Lu, 4.71 for Mn and −2.45 for O. A line's dipole needn't follow from the mean Born charges, since their principal values run from −4.09 to −1.46 for O. A flat surface's strongest phonon polariton, at which the permittivity is −1, lies at 693 cm⁻¹, and most of its motion is that of lines of higher frequency than the one at 447 cm⁻¹."]}, "run_times": {"this_property": ["r²SCAN+U finite-difference Γ-point phonons with their ground state (22 atoms, 4×4×4 k-mesh, spin-polarised): 74 s on 16 vCPUs (AMD EPYC).", "r²SCAN+U single point with Berry-phase polarisation (22 atoms, 5×5×5 k-mesh, spin-polarised): 20 s on 4 vCPUs (Intel Xeon).", "r²SCAN+U single point with Berry-phase polarisation, 6 runs (22 atoms, 5×5×5 k-mesh, spin-polarised): 13 to 84 s each on 16 vCPUs, summing to 2.8 min.", "HSE06 single point (22 atoms, 3×3×3 k-mesh, spin-polarised): 42 s on 16 vCPUs (Intel Xeon).", "HSE06 DFPT permittivity and Born charges with their ground state (22 atoms, 3×3×3 k-mesh, further k-points of its own for the field's response, spin-polarised): 5.4 min on 32 vCPUs (Intel Xeon).", "Together these used 4.2 vCPU-hours."]}}